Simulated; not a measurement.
{"formula": "Ti3Ru", "space_group": "Immm", "property": "electric field gradients and quadrupole couplings", "method": {"name": "r²SCAN", "program": "dft", "known_error": "In our tests on 74 crystals, 83 quadrupole couplings of various elements lay typically 10% from the measured ones, and within 25% four times in five, though small ones can be far off."}, "notes": ["The gradients are for atoms at rest. Vzz is the tensor's principal value of largest size. A coupling is the size of eQVzz/h, for the isotope's tabulated quadrupole moment Q (Stone, IAEA, INDC(NDS)-0833, 2021). A site's number counts its element's sites in the structure's order."], "caution": "Some of these results are doubtful; see the notes after them.", "structure": {"cell": {"a": 3.1, "b": 4.484, "c": 9.02}, "sites": [["Ti", "2a", 0, 0, 0], ["Ti", "4j", 0.5, 0, 0.272], ["Ru", "2c", 0.5, 0.5, 0]], "relaxed_in": "r²SCAN", "starting_structure": "a calculated one from the Alexandria database"}, "values": {"sites": {"Ti1": {"Vzz_1e21_V_per_m2": -2.27, "asymmetry": 0.98, "isotope": "49Ti", "quadrupole_coupling_size_MHz": 13.5, "highest_NQR_line_MHz": 2.6}, "Ti2": {"Vzz_1e21_V_per_m2": 2.73, "asymmetry": 0.15, "Vzz_axis": "along b", "isotope": "49Ti", "quadrupole_coupling_size_MHz": 16.3, "highest_NQR_line_MHz": 3.49}, "Ru": {"Vzz_1e21_V_per_m2": 4.63, "asymmetry": 0.76, "isotope": "101Ru", "quadrupole_coupling_size_MHz": 51.5, "highest_NQR_line_MHz": 14.2}}}, "ground_state": {"method": "r²SCAN", "program": "dft", "energy_above_hull_meV_per_atom": 3, "magnetic_order": "none"}, "notes_on_the_results": {"notes": ["At Ru, a coarser mesh of k-points may change the gradient by up to a quarter, or by 0.04 × 10²¹ V/m² where it is small.", "Where the asymmetry is near 1, Vzz's sign and axis say little."]}, "run_times": {"this_property": ["r²SCAN single point with electric field gradients, 2 runs (4 atoms): 9 s (6,561 k-points) and 32 s (16,464 k-points) on 16 vCPUs."]}}